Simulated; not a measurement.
{"formula": "AgTaS3", "space_group": "Cmcm", "property": "point defect", "of": {"defect": "F on S's site", "site": ["S", "4c", 0, 0.8962, 0.25]}, "method": {"name": "r²SCAN supercell at one k-point, searched from several starting structures in PBEsol, corrected for its size, and set against HSE06's band edges", "program": "VASP 6.6.1, with our DFT code for the band edges and the permittivity, and pydefect 0.10.1 for the correction", "known_error": "Twenty donors' levels were 0.15 eV from measured ones on average, but the seven deeper than 0.1 eV were 0.4 off and the worst 1.4; formation energies were 0.5 eV off for Schottky and Frenkel pairs, nearly all in halides, and a like calculation of neutral oxygen vacancies was 0.8 eV off; those tests had no host whose gap r²SCAN closes."}, "notes": ["F₂ is taken as no richer than at 1000 K and 1 bar, and all else is at 0 K.", "The values leave out spin–orbit coupling.", "The remaining notes are on the crystal's structure and ground state.", "A real form can lie above another if it is made at high pressure or temperature. DFT can also misrank two forms, as r²SCAN puts rutile above anatase, and hcp Co above bcc.", "r²SCAN puts Cu's and Ag's filled d levels too high, so such a compound's gap is typically 0.6 to 1.1 eV too narrow, and can close."], "caution": "Some of these results are doubtful; see the notes after them.", "structure": {"cell": {"a": 3.387, "b": 14.139, "c": 7.781}, "sites": [["Ag", "4a", 0, 0, 0], ["Ta", "4c", 0, 0.2627, 0.25], ["S", "4c", 0, 0.8962, 0.25], ["S", "8f", 0, 0.3266, 0.5707]], "relaxed_in": "r²SCAN", "starting_structure": "a measured one from the Crystallography Open Database"}, "values": {"host_band_gap_eV": 0.39, "stable_charges": [1, 0], "transition_levels": [{"charges": "+1/0", "above_valence_band_eV": 0.36, "below_conduction_band_eV": 0.03, "kind": "shallow donor"}], "formation_energy_with_fermi_level_at_valence_band_top_eV": {"+1": 1.07, "0": 1.43}, "formation_energy_with_fermi_level_in_mid_gap_eV": 1.26, "growth_for_these_energies": {"favours_the_defect": "most", "chemical_potentials_from_elements_at_0_K_eV": {"F": -3.52, "S": -0.18}, "in_equilibrium_with": ["solid TaS₃", "solid AgTa₄S₈ (structure by analogy)", "solid Ag₃TaS₄ (structure by analogy)", "solid TaF₅ from the Materials Project"]}}, "ground_state": {"method": "r²SCAN", "program": "our DFT code", "energy_above_hull_meV_per_atom": 11, "magnetic_order": "none"}, "notes_on_the_results": {"notes": ["Charges from +1 to −1 were calculated, in a supercell of 50 atoms whose images lie 10.3 Å apart. There, at one mean-value k-point, away from Γ, VASP relaxed eleven defect structures with PBEsol, and then, with r²SCAN, the best at each charge that the defect held. A relaxation stops, often at its first step in the second functional, once it is predicted to gain under 4 meV more in the first or 8 meV in the second, and that gain is counted. One that runs out of steps may have up to 50 meV left. The size correction (after Kumagai and Oba) uses a static permittivity of 12 to 20 by axis, from our DFT code's perturbation theory with r²SCAN. That functional gives this crystal next to no gap, so the permittivity is a rough one, from a coarse k-mesh that avoids the points of high symmetry, and with the response to a field in HSE06. Of two sites it is on the one that is lowest at a charge of +1, by 0.22 eV in PBEsol. Its other charges were started only there, and on another site its levels may differ.", "Aligned by the mean electrostatic potential, HSE06's valence-band top lies 0.32 eV below r²SCAN's, and its conduction-band bottom 0.07 eV above r²SCAN's, whose gap is 0.00 eV with the supercell's settings. Since its bands meet or nearly do, r²SCAN's edges needn't be the same states as HSE06's, so whatever rests on them is rough. Unless it is said below, a deep level stays put while those edges move, so its depth changes by that edge's shift.", "The level (+1/0) is shallow: no deeper state of its electron was found by a search that began in PBEsol, and a hydrogen-like model with a calculated band mass of 0.47 free-electron masses binds it by roughly 0.027 eV.", "At a charge of +1, it has 2 Ta at 2.15 Å, where S had 2 Ag at 2.44 Å and 2 Ta at 2.54 Å (of which 2 Ag are now 3.59 Å away), and lies 0.6 Å off the site, and 2 Ag atoms have moved 1.6 Å away from the defect's site.", "At a charge of −1 the extra electrons spread widely from each of the search's usual starting structures that settled in PBEsol, whose conduction band lies too low. So four distorted starting structures were relaxed again at a k-point where that band lies 0.40 eV higher. None gave a settled structure with those electrons localised in the gap. A DX centre isn't ruled out.", "With so narrow a gap in r²SCAN the bands are far from parabolic, so the band mass is rough, and so is a shallow level's depth. Only the nearest neighbours are listed, so longer bonds may be left out.", "The remaining notes are on the crystal's structure and ground state.", "The crystal lies 11 meV per atom above another structure of this formula, one from our own calculations in space group P-1."]}, "run_times": {"this_property": ["Our DFT code, r²SCAN single point (10 atoms, 60 k-points): 10 s on 4 vCPUs (Intel Xeon).", "Our DFT code, HSE06 single point with band energies, 2 runs (10 atoms, 80 k-points): 31 s (bands at 1 k-point) and 58 s (bands at 6 k-points) on 16 vCPUs (AMD EPYC).", "Our DFT code, HSE06 single point (10 atoms, 80 k-points): 23 s on 16 vCPUs (AMD EPYC).", "Our DFT code, r²SCAN single point with band energies (10 atoms, 108 k-points, bands at 4 k-points): 14 s on 4 vCPUs (Intel Xeon).", "Our DFT code, r²SCAN DFPT permittivity and Born charges with their ground state, stopped by an error (10 atoms, 60 k-points): 3.4 min on 16 vCPUs (Intel Xeon).", "Our DFT code, HSE06 DFPT permittivity and Born charges with their ground state (10 atoms, 60 k-points): 7.6 min on 32 vCPUs (AMD EPYC).", "Our DFT code, r²SCAN DFPT Γ-point phonons with their ground state (10 atoms, 60 k-points): 8.9 min on 16 vCPUs (Intel Xeon).", "pydefect, finite-size charge corrections, 10 runs: 2 s each on 4 vCPUs, summing to 20 s.", "Its runs, timed or not, include those on the perfect crystal, and any on an element, but not those behind its hull of competing phases."]}}